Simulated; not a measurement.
{"film": "amorphous Ga–Zn oxide (Ga:Zn = 2:1)", "defect": "an oxygen vacancy", "method": "Plane-wave PAW DFT in VASP 6.6.1, with the potentials In_d, Ga_d_GW, Zn, O and H, at 450 eV, in a periodic amorphous cell of about 72 metal atoms, made self-consistent at the one k-point (¼, ¼, ¼). Each run begins with a rough one in PBEsol, which in a charged cell gives a BRMIX warning, as it starts from neutral atoms. Every run is a single point at a structure that r²SCAN relaxed in our DFT code, in a cell that a learned potential had quenched. A defect's structure is a minimum from a search about one site. It needn't be the lowest there, nor its charge the stable one. The cell has one defect for about 100 O, and a uniform background cancels any charge. Its O are matched to the perfect film's by the least movement, which also names any vacant site, and a distance from the defect is from the nearest of that site and its H. r²SCAN and LAK are meta-GGAs, and HSE06 is a screened hybrid. A hyperfine coupling, as ESR or ENDOR sees it, is between the cell's one unpaired electron and a nucleus, with the atoms at rest, scalar relativity and no spin–orbit coupling. It has an isotropic (Fermi contact) part and a dipolar one, and its principal values include both. The core's polarisation is included for O, and left out for the metals. The nuclear g-factors are 5.586 for ¹H, −0.758 for ¹⁷O, 1.231 for ¹¹⁵In, 1.344 for ⁶⁹Ga and 0.350 for ⁶⁷Zn, from PySCF's table. An atom's spin is that within its own sphere, so the atoms' spins add up to less than one, and H's small sphere holds only about 37% of a neutral H atom's. The spread is the share of the atoms over which the spin lies, by the participation ratio of their spins' sizes. The pattern's standard deviation is that in field of all the ESR lines together, resolved splittings included, from the couplings of all the cell's In, Ga and H, taken as those isotopes, over all directions, at a g of 2 and in a much greater field. It isn't one line's width, and where one nucleus gives most of it, ESR may see separate lines. In, Ga and Zn count as bonded to O within 2.65, 2.35 and 2.5 Å, and to H within 2.45, 2.2 and 2.25, and H to O within 1.3.", "film's_making": "The film is modelled by 8 cubic, periodic and stoichiometric cells of 168 atoms, with no surface and no hydrogen of their own. A learned potential cooled each from a melt, at 10 K/ps from 1,900 to 700 K, at no pressure. r²SCAN relaxed the cells to zero pressure, though a cube keeps a shear stress of about 1 GPa, and aged them: it put a vacancy (neutral, and +2) or a proton at each O, or a hydride beside each metal atom, relaxed, undid that and relaxed again, and kept any form that was over 0.04 eV lower with no O–O or metal–metal bond. A wider search can still find lower ones. A sputtered or ALD film isn't made so, and its structure may differ.", "known_errors": "Such a form is almost never the stable one, and many sites have none. Of about 2,100, 99% lay over the mean of the two neighbouring charges in HSE06, and a neutral H atom by 1.7 to 3.2 eV. In eight small radicals in r²SCAN, each element's largest principal values were on average within 3% of those of PySCF with all electrons. In another, whose spin lies in a p orbital of O, r²SCAN's isotropic part there was 50% too large, and HSE06's 4%. At a Zn with spin in its d shell, the core's term that is left out can exceed the isotropic coupling. In six defects' cells in r²SCAN, four k-points moved the largest isotropic coupling by at most 3%, though in three the gap closed, so a larger cell, which wasn't tried, might not hold the electron so. LAK's and HSE06's values are at r²SCAN's structure, and would differ at their own. No second code has repeated a film.", "lab_check": "Against the largest principal values at ten nuclei, of interstitial Zn in ZnSe, H in CaF₂, muonium in MgO and the radicals ZnH, GaO and InO, HSE06's median miss was 5%, with eight within 30%, which passes our bars of 15% and three quarters. r²SCAN's was 5%, and LAK's 6%. But the only Ga and In among them, in GaO and InO, were 46 and 68% too small in HSE06, 30 and 44% in r²SCAN, and 10 and 12% in LAK. We found no measured coupling of a vacancy, or in a film.", "series": "Hyperfine couplings: oxygen vacancies in amorphous Ga–Zn oxide (Ga:Zn = 2:1)", "cell": {"name": "cell 7, site 140", "atoms_with_no_defect": "Ga48 Zn24 O96", "side_Å": 12.9, "film's_density_g/cm³": 5.08}, "charge": "+1", "metals_about_the_vacant_site_in_the_perfect_film": "Ga3", "atoms_within_4_Å_of_the_defect_or_described_below,_by_their_numbers_in_this_cell,_xyz_in_Å": "the vacant site: 0.00 0.00 0.00; Ga 45: 1.03 0.89 -1.13; Ga 14: -1.68 -0.73 0.17; O 147: -0.53 -0.50 1.79; Ga 18: 1.23 -0.49 2.24; O 101: 2.71 0.57 -0.32; O 99: 0.70 2.70 -1.12; O 76: -2.45 -0.50 -1.68; O 141: -1.64 -2.53 -0.02; O 137: 2.29 -1.65 1.31; O 78: 1.33 0.13 -2.83; O 105: -2.83 0.14 1.37; O 94: 1.58 1.32 2.42; Ga 17: 3.32 -1.21 -0.10; Ga 40: -1.78 0.28 3.05; Ga 25: 1.54 -1.73 -2.94; Ga 32: -2.28 0.99 -2.85; Zn 62: 0.14 2.68 2.79; O 104: -0.74 1.79 -3.40; O 72: -2.60 2.45 -1.73; O 144: 0.21 -2.96 -2.67; Ga 46: 4.00 1.63 0.43; Ga 43: 1.58 3.88 -0.03", "electrons": "one more than O²⁻, OH⁻, H⁻ and H₂ need", "spin's_spread": {"r²SCAN": 0.031, "LAK": 0.033, "HSE06": 0.028}, "atom_with_the_most_spin_in_its_sphere": {"r²SCAN": "Ga 45", "LAK": "Ga 45", "HSE06": "Ga 45"}, "nuclei,_which_are_any_H_and_the_atoms_with_the_most_spin_or_contact_density": [{"nucleus": "⁶⁹Ga of atom 45", "neighbours": "O at 1.84, 1.89 and 1.89 Å; nearest metal Ga at 3.03 Å", "from_the_defect_Å": 1.77, "in_the_perfect_film": "O at 1.82, 1.85, 1.86 and 1.87 Å; nearest metal Ga at 2.94 Å", "moved_from_there_Å": 0.1, "spin_in_s,_p_and_d": {"r²SCAN": "0.124 0.107 0.006", "LAK": "0.124 0.102 0.005", "HSE06": "0.127 0.110 0.009"}, "isotropic_coupling_MHz": {"r²SCAN": 2415, "LAK": 2447, "HSE06": 2442}, "principal_values_MHz": {"r²SCAN": [2344, 2346, 2554], "LAK": [2374, 2375, 2592], "HSE06": [2369, 2371, 2586]}}, {"nucleus": "¹⁷O of atom 78", "neighbours_(and_how_many_O_each_metal_has)": "Ga at 1.88 Å (4 O), Ga at 1.89 Å (3 O), Ga at 1.92 Å (4 O)", "from_the_defect_Å": 3.13, "in_the_perfect_film": "Ga at 1.85 Å (4 O), Ga at 1.85 Å (4 O), Ga at 1.92 Å (4 O)", "moved_from_there_Å": 0.19, "spin_in_s,_p_and_d": {"r²SCAN": "0.006 0.058 0.000", "LAK": "0.006 0.061 0.000", "HSE06": "0.007 0.056 0.000"}, "isotropic_coupling_MHz": {"r²SCAN": -58.2, "LAK": -59.2, "HSE06": -57.1}, "principal_values_MHz": {"r²SCAN": [-46.1, -46.6, -81.9], "LAK": [-47.4, -47.9, -82.2], "HSE06": [-45.2, -45.8, -80.3]}}, {"nucleus": "¹⁷O of atom 99", "neighbours_(and_how_many_O_each_metal_has)": "Ga at 1.83 Å (4 O), Ga at 1.84 Å (3 O), Zn at 2.07 Å (5 O)", "from_the_defect_Å": 3.01, "in_the_perfect_film": "Ga at 1.82 Å (4 O), Ga at 1.82 Å (4 O), Zn at 2.04 Å (4 O)", "moved_from_there_Å": 0.06, "spin_in_s,_p_and_d": {"r²SCAN": "0.006 0.054 0.000", "LAK": "0.006 0.059 0.000", "HSE06": "0.006 0.051 0.000"}, "isotropic_coupling_MHz": {"r²SCAN": -52.4, "LAK": -54.3, "HSE06": -52.0}, "principal_values_MHz": {"r²SCAN": [-41.0, -41.4, -74.7], "LAK": [-42.9, -43.3, -76.8], "HSE06": [-41.2, -41.4, -73.3]}}, {"nucleus": "⁶⁹Ga of atom 14", "neighbours": "O at 1.81, 1.87, 1.99 and 2.02 Å; nearest metal Ga at 3.05 Å", "from_the_defect_Å": 1.84, "in_the_perfect_film": "O at 1.82, 1.86, 1.88 and 1.92 Å; nearest metal Ga at 3.15 Å", "moved_from_there_Å": 0.25, "spin_in_s,_p_and_d": {"r²SCAN": "0.013 0.019 0.006", "LAK": "0.011 0.016 0.007", "HSE06": "0.013 0.020 0.007"}, "isotropic_coupling_MHz": {"r²SCAN": 245, "LAK": 217, "HSE06": 231}, "principal_values_MHz": {"r²SCAN": [228, 230, 276], "LAK": [199, 202, 249], "HSE06": [214, 216, 262]}}, {"nucleus": "⁶⁹Ga of atom 46", "neighbours": "O at 1.78, 1.83, 1.88 and 1.90 Å; nearest metal Ga at 2.97 Å", "from_the_defect_Å": 4.34, "in_the_perfect_film": "O at 1.78, 1.82, 1.87 and 1.90 Å; nearest metal Ga at 2.95 Å", "moved_from_there_Å": 0.01, "spin_in_s,_p_and_d": {"r²SCAN": "0.003 0.003 0.001", "LAK": "0.003 0.003 0.001", "HSE06": "0.003 0.003 0.001"}, "isotropic_coupling_MHz": {"r²SCAN": 56.8, "LAK": 50.5, "HSE06": 51.9}, "principal_values_MHz": {"r²SCAN": [54.1, 54.4, 61.9], "LAK": [47.7, 48.0, 55.7], "HSE06": [49.2, 49.5, 56.8]}}, {"nucleus": "⁶⁹Ga of atom 43", "neighbours": "O at 1.83, 1.85, 1.85 and 1.89 Å; nearest metal Ga at 3.13 Å", "from_the_defect_Å": 4.19, "in_the_perfect_film": "O at 1.82, 1.85, 1.86 and 1.90 Å; nearest metal Ga at 3.16 Å", "moved_from_there_Å": 0.03, "spin_in_s,_p_and_d": {"r²SCAN": "0.002 0.001 0.001", "LAK": "0.001 0.001 0.001", "HSE06": "0.002 0.001 0.001"}, "isotropic_coupling_MHz": {"r²SCAN": 33.0, "LAK": 27.0, "HSE06": 30.5}, "principal_values_MHz": {"r²SCAN": [31.3, 31.7, 35.9], "LAK": [25.3, 25.6, 30.1], "HSE06": [28.8, 29.3, 33.4]}}], "ESR_pattern's_standard_deviation_mT": {"whole": {"r²SCAN": 97.1, "LAK": 98.2, "HSE06": 98.1}, "without_the_nucleus_that_adds_most": {"r²SCAN": 10.3, "LAK": 9.2, "HSE06": 9.7}}, "run_times": ["r²SCAN single point with spin, and hyperfine couplings, in VASP (167 atoms): 1,610 s on 16 vCPUs (AMD EPYC).", "LAK single point with spin, and hyperfine couplings, in VASP (167 atoms): 1,552 s on 16 vCPUs (Intel Xeon).", "HSE06 single point with spin, and hyperfine couplings, in VASP (167 atoms): 3,927 s on 32 vCPUs (Intel Xeon)."]}